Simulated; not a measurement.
{"formula": "CsY(SO4)2", "space_group": "P-3", "property": "refractive index and optical absorption", "method": {"name": "r²SCAN by independent particles, moved to HSE06's gap, without excitons, local fields, phonons or spin–orbit coupling", "program": "dft", "known_error": "In our tests on 54 crystals with direct gaps over 1.2 eV, it missed the refractive index measured below the gap by 3% on average, while Abbe numbers were about a quarter too high, and absorption near the edge was often only half the measured."}, "notes": ["The onsets share the error of HSE06's gap. In our tests on 19 crystals other than halides to which it gave over 6 eV, HSE06 missed the measured gap, mostly an edge of absorption, by 0.65 eV on average, and was usually too narrow.", "The remaining notes are on the crystal's structure and ground state.", "The gap in r²SCAN is typically 20 to 30% too narrow, by our tests."], "caution": "The crystal's structure or ground state is in some doubt; see the notes after the results.", "structure": {"cell": {"a": 5.319, "c": 8.727}, "sites": [["Cs", "1a", 0, 0, 0], ["Y", "1b", 0, 0, 0.5], ["S", "2d", "1/3", "2/3", 0.2849], ["O", "2d", "1/3", "2/3", 0.1189], ["O", "6g", 0.114, 0.3771, 0.3452]], "relaxed_in": "r²SCAN", "starting_structure": "a calculated one, made by putting other elements into a structure from the Materials Project or the Crystallography Open Database and relaxing it with the learned potential PET-OMat"}, "values": {"refractive_index_at_long_wavelengths": 1.55, "electronic_permittivity": 2.4, "refractive_index_at_589_nm": 1.56, "refractive_index_at_589_nm_by_polarisation": {"across c": 1.56, "along c": 1.57}, "birefringence_at_long_wavelengths": 0.013, "birefringence_at_589_nm": 0.013, "abbe_number": 71, "onset_of_direct_absorption_at_1_per_μm_eV": 7.65, "onset_above_band_gap_eV": 0.04, "onset_of_direct_absorption_at_10_per_μm_eV": 7.78, "direct_absorption_at_589_nm_per_μm": 0, "efficiency_of_an_ideal_solar_cell_0.5_μm_thick_by_direct_absorption_percent": 0.0}, "ground_state": {"method": "r²SCAN", "program": "dft", "energy_above_hull_meV_per_atom": 10, "magnetic_order": "none"}, "notes_on_the_results": {"notes": ["Every transition is moved up by 1.15 eV, which makes the least direct gap 7.64 eV, as in HSE06. The band gap in HSE06 is 7.61 eV, and without phonons nothing is absorbed between the two.", "The transition across r²SCAN's least direct gap, at Γ, is allowed: its Kane energy 2|p|²/m is 1.41 eV, as a mean over polarisations (2.1 across c and 0.00 along c). That is summed over the 2 transitions within about 0.03 eV of the lowest.", "Some polarisation reaches 1 per μm at 7.64 eV, and at 7.76 eV all of them do, a spread of 0.11 eV. By axis, it is first reached at 7.64 eV across c and 7.76 eV along c.", "Up to 15 eV, the mean ε₂, smoothed by 0.1 eV, has peaks of 1.7 at 8.4 eV, 2.8 at 10.5 eV, 3.2 at 11.8 eV and 2.7 at 14.6 eV.", "The remaining notes are on the crystal's structure and ground state.", "The crystal lies 10 meV per atom above another structure of this formula, one built by analogy with a form of RbLuS₂O₈, in space group P2/c."]}, "run_times": {"this_property": ["HSE06 single point (12 atoms, 24 k-points): 8 s on 16 vCPUs (AMD EPYC).", "r²SCAN single point with independent-particle optics (12 atoms, 81 k-points, 91 bands, k·p interpolation between the k-points): 27 s on 4 vCPUs (AMD EPYC).", "r²SCAN single point with independent-particle optics (12 atoms, 81 k-points, 1 k-point for the optics, 34 empty bands): 8 s on 4 vCPUs (AMD EPYC).", "Together these used 4.5 vCPU-minutes."]}}